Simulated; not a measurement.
{"formula": "SnNb2O6", "space_group": "R3m", "property": "band gap", "method": {"name": "HSE06, without phonons or spin–orbit coupling, but for the values that name the coupling", "program": "dft", "known_error": "In our tests on 25 oxides of early transition metals to which it gave 2 to 4 eV, HSE06 missed the measured gap, mostly an edge of absorption, by 0.4 eV on average, and was usually too wide."}, "notes": ["HSE06's band edges were sought on its k-mesh, at points where the ground state's bands lie at or near their edges, and where its own levels pointed to a narrower gap. So a place that symmetry doesn't fix is usually taken from those bands, and is only rough.", "The change that spin–orbit coupling makes to the gap is from HSE06 made self-consistent with it.", "Coordinates of k are in the reciprocal axes of the conventional cell."], "caution": "The crystal's structure or ground state is in some doubt; see the notes after the results.", "values": {"band_gap_eV": 3.15, "gap_type": "indirect, but nearly direct", "valence_top_at": "zone-boundary point k = (0, 1, 0.5)", "conduction_bottom_at": "near k = (0.33, 0.33, 0)", "least_direct_gap_eV": 3.17, "least_direct_gap_at": "near k = (0.3, 0.39, 0.5)", "band_gap_with_spin_orbit_eV": 3.13, "least_direct_gap_with_spin_orbit_eV": 3.15}, "measured": ["Measured on Nb2SnO6 (C2/c): band gap 2.3 eV.", "Measured on SnNb2O6 (C2/c): optical gap 2.3 eV (powder, diffuse reflectance)."], "structure": {"cell": {"a": 10.583, "c": 11.589}, "sites": [["Sn", "3a", 0, 0, 0], ["Sn", "3a", 0, 0, 0.2716], ["Sn", "3a", 0, 0, 0.6116], ["Nb", "18c", 0.0169, 0.3383, 0.1366], ["O", "9b", 0.0892, 0.9108, 0.1287], ["O", "9b", 0.1554, 0.8446, 0.789], ["O", "9b", 0.1799, 0.8201, 0.5136], ["O", "9b", 0.2339, 0.7661, 0.1764], ["O", "18c", 0.0499, 0.381, 0.9837]], "relaxed_in": "r²SCAN", "starting_structure": "a guess, made by putting other elements into another crystal's structure, and relaxing or resizing it with learned potentials"}, "ground_state": {"method": "r²SCAN", "program": "dft", "energy_above_hull_meV_per_atom": 30, "band_gap_eV": 2.44, "band_gap_with_spin_orbit_eV": 2.42, "magnetic_order": "none"}, "notes_on_the_results": {"notes": ["The remaining notes are on the crystal's structure and ground state.", "The crystal lies 30 meV per atom above another structure of this formula, a measured one (COD 9004194) in space group C2/c."]}, "run_times": {"this_property": ["HSE06 single point with band energies, 2 runs (27 atoms): 54 s (3×3×3 k-mesh, bands at 3 k-points) and 98 s (32 k-points, bands at 4 k-points) on 16 vCPUs (AMD EPYC).", "HSE06+SOC single point with band energies (27 atoms, 3×3×3 k-mesh, bands at 3 k-points): 10 min on 16 vCPUs (AMD EPYC).", "Together these used 3.5 vCPU-hours."]}}